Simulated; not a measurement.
{"formula": "La4NiZn", "space_group": "F-43m", "property": "orbital make-up of the electronic states", "method": {"name": "r²SCAN, with Löwdin's projections of the states", "program": "our DFT code", "known_error": "In our tests on 61 crystals, our DFT code and VASP agreed within 0.05 eV on a centre and 1 point on a share nine times in ten, but another choice of orbitals often changes a share by 10 to 60% of itself, and typically moves a centre by 0.1 eV, or by 0.3 for an early metal's d and 0.7 for a metal's p."}, "notes": ["Our DFT code projects the states on free atoms' orbitals, made orthogonal by Löwdin's method, and our own script averages over energy, so counts and shares are approximate.", "A shell's centre is the mean energy of the middle 80% of its filled states, over all its element's atoms, and its marks are the means around their 10% and 90% points. Its count includes its share of the bonds, so a formally empty shell has one too.", "In our tests against measurement (in arXiv:1505.05245 and arXiv:2007.11150), r²SCAN put the d states of Zn and Cd 1.6 to 3.2 eV too high.", "Energies are from the Fermi level, and states are counted down to −12 eV, or −17 for La 5d and Zn 3d. A shell may have gaps between its marks, so its centre is a mean and needn't be a level. Weight in a distant band can pull a mark far out, and the centre too.", "Densities of states are of both spins, and are converged to about 5%, except beside narrow peaks and in dips. Those at the Fermi level are averaged over about 0.1 eV, so beside a steep edge they take in its tail.", "The rest of the states lies in shells that aren't named, such as most elements' outer s, or in no orbital, as between the atoms. Most metals' empty p shells aren't projected on, so their neighbours' counts and shares take in part of that weight.", "The d shell of La is wide enough to take in part of the neighbours' states, so its weight in the filled states and at the Fermi level can be too high.", "The f shell of La is empty in the free atom, so its count is mixed in from other states, and its weight in the filled states and at the Fermi level depends much on the projection."], "values": {"filled_shells": {"La 5d": {"electrons_per_atom": 2.4, "centre_eV": -1.35, "lower_mark_eV": -3.2, "upper_mark_eV": -0.3}, "La 4f": {"electrons_per_atom": 0.1, "centre_eV": -1.15, "lower_mark_eV": -2.7, "upper_mark_eV": -0.2}, "Ni 3d": {"electrons_per_atom": 8.8, "centre_eV": -2.18, "lower_mark_eV": -2.5, "upper_mark_eV": -1.6}, "Zn 3d": {"electrons_per_atom": 10.0, "centre_eV": -6.98, "lower_mark_eV": -7.2, "upper_mark_eV": -6.8}}, "states_at_the_fermi_level_per_eV_per_atom": 0.85, "mean_states_per_eV_per_atom_in_ranges_from_the_fermi_level": {"−1.5 to 0 eV": 0.98, "−0.3 to 0 eV": 0.85, "0 to 0.3 eV": 1.13, "0 to 1.5 eV": 1.43}, "shares_at_the_fermi_level_percent": {"La 5d": 74, "La 4f": 7, "Ni 3d": 6, "the rest": 12}, "states_at_the_fermi_level_per_eV_per_atom_of_its_element": {"La 5d": 0.95, "La 4f": 0.092, "Ni 3d": 0.3, "Zn 3d": 0.011}}, "structure": {"cell": {"a": 13.93}, "sites": [["La", "16e", 0.0991, 0.0991, 0.0991], ["La", "24f", 0.3119, 0, 0], ["La", "24g", 0.5529, 0.25, 0.25], ["Ni", "16e", 0.8916, 0.8916, 0.8916], ["Zn", "16e", 0.3238, 0.3238, 0.3238]], "relaxed_in": "r²SCAN", "starting_structure": "a guess, made by putting other elements into a known structure and scaling its cell"}, "ground_state": {"method": "r²SCAN", "program": "our DFT code", "energy_above_hull_meV_per_atom": 22, "magnetic_order": "none"}, "notes_on_the_results": {"notes": ["Within 1.5 eV of the Fermi level the density of states, per eV and atom and averaged over about 0.1 eV, is highest (2.16) at +1.45 eV. Within 1.5 eV of the Fermi level it is lowest (0.71) at the lower end of that range."]}, "run_times": {"this_property": ["Our DFT code, r²SCAN single point with density of states (24 atoms, 5×5×5 k-mesh, 8×8×8 k-mesh for the density of states): 2.0 min on 16 vCPUs (Intel Xeon)."]}}